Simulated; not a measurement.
{"formula": "NaAgRe2O8", "space_group": "C2/m", "property": "relaxed structure and formation energy", "method": {"name": "r²SCAN+rVV10", "program": "our DFT code", "known_error": "On layered crystals in our tests, it missed measured formation enthalpies by 0.08 eV per atom and volumes by 1.9% on average. Its competing phases and elements may have used any of our builds. Put on one zero, their energies agreed within 0.13 meV per atom in nine of ten, but about one magnetic run in fifty ended in another state."}, "notes": ["The values with spin–orbit coupling rest on a further run, with no atom moved. All the others leave it out. In our tests on six compounds, our DFT code and VASP differed by 0.01 eV per atom on average in the coupling's effect on the formation energy.", "The hull is built from a list of measured and predicted phases of these elements, in the same method. Most of those were relaxed by a learned potential and then loosely by DFT, which in a few left the potential's cell as it was.", "In our tests the cohesive energies of 22 transition metals missed by 0.4 eV per atom on average, and a compound carries its elements' errors in proportion.", "A label such as O1 counts that element's sites, in the structure's order.", "The formation energy is relative to bcc Na, fcc Ag, hcp Re and O₂ molecules.", "Our list of phases has no other structure of this formula, so none was compared.", "r²SCAN+rVV10 puts Cu's and Ag's filled d levels too high, so such a compound's gap is typically 0.8 to 1.5 eV too narrow, and can close."], "caution": "Some of these results are doubtful; see the notes after them.", "values": {"formation_energy_eV_per_atom": -1.638, "energy_above_hull_meV_per_atom": 73, "cohesive_energy_eV_per_atom": 5.23, "band_gap_eV": 2.8, "gap_is_direct": false, "least_direct_gap_eV": 2.85, "density_g_per_cm3": 5.89, "volume_Å3_per_atom": 14.84, "magnetic_order": "none", "formation_energy_with_spin_orbit_eV_per_atom": -1.625, "band_gap_with_spin_orbit_eV": 2.73, "least_direct_gap_with_spin_orbit_eV": 2.78, "dimensions_of_bonding": 3, "is_polar": false, "nearest_neighbours_Å": {"Re–O": 1.73, "Na–O": 2.28, "Ag–O": 2.42}, "neighbours": {"Na": "6 O (2 at 2.28 and 4 at 2.63 Å, the nearest two 180° apart)", "Ag": "6 O (4 at 2.42 and 2 at 2.44 Å) [AgO₆ octahedron, angles 82 to 98°]", "Re": "4 O (2 at 1.73 and 2 at 1.74 Å) [ReO₄ tetrahedron]", "O1": "1 Re at 1.73 Å and 1 Na at 2.28 Å", "O2": "1 Re at 1.73 Å and 1 Ag at 2.44 Å (Re–O–Ag 122°)", "O3": "1 Re at 1.74 Å, 1 Ag at 2.42 Å and 1 Na at 2.63 Å"}, "shortest_distances_of_other_pairs_Å": {"Na–Re": 3.27, "Ag–Re": 3.64, "Re–Re": 3.99}, "lowest_mixture_of_other_formulas": [{"formula": "AgReO4", "space_group": "I4_1/a", "share_of_atoms": 0.5, "formation_energy_eV_per_atom": -1.425, "structure_is_from": "the Materials Project"}, {"formula": "NaReO4", "space_group": "I4_1/a", "share_of_atoms": 0.5, "formation_energy_eV_per_atom": -1.996, "structure_is_from": "the Materials Project"}], "energy_above_that_mixture_meV_per_atom": 73}, "structure": {"cell": {"a": 10.658, "b": 5.976, "c": 5.889, "beta": 108.29}, "sites": [["Na", "2a", 0, 0, 0], ["Ag", "2d", 0, 0.5, 0.5], ["Re", "4i", 0.2024, 0, 0.6826], ["O", "4i", 0.1504, 0, 0.3731], ["O", "4i", 0.3731, 0, 0.7805], ["O", "8j", 0.1364, 0.233, 0.7797]], "relaxed_in": "r²SCAN+rVV10", "before_relaxation": {"source": "a calculated one from the Alexandria database", "space_group": "C2/m", "cell": {"a": 11.175, "b": 6.753, "c": 5.981, "beta": 102.57}, "sites": [["Na", "2a", 0, 0, 0], ["Ag", "2d", 0, 0.5, 0.5], ["Re", "4i", 0.1901, 0, 0.6489], ["O", "4i", 0.1323, 0, 0.3525], ["O", "4i", 0.3519, 0, 0.7039], ["O", "8j", 0.1341, 0.2097, 0.7669]]}}, "notes_on_the_results": {"notes": ["DFT reaches this structure both by itself and after a learned potential has taken the relaxation's first steps. No distortion of lower symmetry was looked for, except any that an order of spins or orbitals brings, so the crystal may be unstable against one.", "The crystal's relaxation moved far from the starting structure.", "Through its 6 O, Na shares edges with 2 Re, and corners with 4 Ag and 2 Re. Through its 6 O, Ag shares corners with 4 Na and 6 Re. Through its 4 O, Re shares an edge with 1 Na, and corners with 1 Na and 3 Ag.", "The crystal's strongest bonds, judged by their lengths, formed layers before its relaxation, and now form a three-dimensional network. A bond that joins them, Ag–O, has shortened from 2.76 to 2.42 Å.", "No moments survive from a start with parallel spins.", "The band gap is indirect, from the zone-boundary point k = (1, 0, −0.5) to the zone-boundary point k = (0.5, 0.5, −0.5). The least direct gap lies at the zone-boundary point k = (0.5, 0.5, −0.5). Here k is in the reciprocal axes of the conventional cell."]}, "run_times": {"relaxation_and_ground_state": ["The learned potential PET-MAD, first guess at the structure, which DFT may not use (12 atoms): 27 s on 4 vCPUs (AMD EPYC).", "Our DFT code, r²SCAN+rVV10 single point, 3 runs (12 atoms, 48 k-points): from 8 s to 13 s (spin-polarised) on 4 vCPUs (AMD EPYC), summing to 32 s.", "Our DFT code, r²SCAN+rVV10 single point (12 atoms, 216 k-points): 6 s on 16 vCPUs (AMD EPYC).", "Our DFT code, r²SCAN+rVV10 relaxation, 2 runs (12 atoms, 48 k-points): 7 s (2 steps) and 10 s (8 steps) on 16 vCPUs (AMD EPYC).", "Our DFT code, r²SCAN+rVV10 relaxation (12 atoms, 30 k-points, 9 steps): 23 s on 4 vCPUs (Intel Xeon).", "Our DFT code, r²SCAN+rVV10 single point with band energies (12 atoms, 60 k-points, bands at 117 k-points): 8 s on 16 vCPUs (AMD EPYC).", "Our DFT code, r²SCAN+rVV10 single point with band energies, 2 runs (12 atoms, 60 k-points): 11 s (bands at 17 k-points) and 15 s (bands at 41 k-points) on 4 vCPUs (AMD EPYC).", "Our DFT code, r²SCAN+rVV10+SOC single point with band energies (12 atoms, 48 k-points, bands at 10 k-points): 7 s on 16 vCPUs (Intel Xeon).", "Together these used 17 vCPU-minutes."]}}